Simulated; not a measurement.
{"formula": "Ag4ZnGa4", "space_group": "I4/mmm", "property": "relaxed structure and formation energy", "method": {"name": "r²SCAN", "program": "dft", "known_error": "On alloys and other crystals with few anions or none in our tests, it missed measured formation enthalpies by 0.05 eV per atom and volumes by 1.5% on average. Its competing phases and elements may have used any of our builds. Put on one zero, their energies agreed within 0.13 meV per atom in nine of ten, but about one magnetic run in fifty ended in another state."}, "notes": ["A learned potential took the relaxation's first steps, and DFT finished it. No distortion of lower symmetry was looked for, except any that an order of spins or orbitals brings, so the crystal may be unstable against one.", "The hull is built from a list of measured and predicted phases of these elements, in the same method. Most of those were relaxed by a learned potential and then loosely by DFT, which in a few left the potential's cell as it was.", "In our tests the cohesive energies of 22 transition metals missed by 0.4 eV per atom on average, and a compound carries its elements' errors in proportion.", "The states at the Fermi level are averaged over about 0.1 eV.", "The formation energy is relative to fcc Ag, hcp Zn and α-Ga.", "Our list of phases has no other structure of this formula, so none was compared."], "values": {"formation_energy_eV_per_atom": 0.059, "energy_above_hull_meV_per_atom": 83, "cohesive_energy_eV_per_atom": 2.64, "band_gap_eV": 0.0, "states_at_fermi_level_per_eV_per_atom": 0.27, "unenhanced_sommerfeld_coefficient_mJ_per_K2_per_mol_of_atoms": 0.63, "density_g_per_cm3": 8.55, "volume_Å3_per_atom": 16.74, "magnetic_order": "none", "dimensions_of_bonding": 3, "is_polar": false, "nearest_neighbours_Å": {"Ag–Zn": 2.84, "Ga–Ga": 2.85}, "neighbours": {"Ag": "2 Zn at 2.84 Å, 4 Ag (2 at 2.86 and 2 at 2.90 Å) and 6 Ga (4 at 2.86 and 2 at 2.91 Å) [cuboctahedron]", "Zn": "8 Ag at 2.84 Å and 4 Ga at 2.91 Å [cuboctahedron]", "Ga": "5 Ga (4 at 2.85 and 1 at 2.88 Å), 6 Ag (4 at 2.86 and 2 at 2.91 Å) and 1 Zn at 2.91 Å [cuboctahedron]"}, "shortest_distances_of_other_pairs_Å": {"Zn–Zn": 3.99}, "lowest_mixture_of_other_formulas": [{"formula": "Ag4ZnGa", "space_group": "Pnma", "share_of_atoms": 0.667, "formation_energy_eV_per_atom": -0.036, "structure_is_from": "Alexandria"}, {"formula": "Ga", "share_of_atoms": 0.333}], "energy_above_that_mixture_meV_per_atom": 83}, "structure": {"cell": {"a": 8.687, "c": 3.992}, "sites": [["Ag", "8h", 0.3354, 0.3354, 0], ["Zn", "2a", 0, 0, 0], ["Ga", "8i", 0.3344, 0, 0]], "relaxed_in": "r²SCAN", "before_relaxation": {"source": "a calculated one from the Alexandria database", "space_group": "I4/mmm", "cell": {"a": 8.821, "c": 4.038}, "sites": [["Ag", "8h", 0.3353, 0.3353, 0], ["Zn", "2a", 0, 0, 0], ["Ga", "8i", 0.3312, 0, 0]]}}, "notes_on_the_results": {"notes": ["No lower state came from starting with parallel spins."]}, "run_times": {"relaxation_and_ground_state": ["The learned potential PET-MAD, first guess at the structure, which DFT may not use (9 atoms): 11 s on 4 vCPUs (Intel Xeon).", "r²SCAN single point, 5 runs (9 atoms): from 7 s (192 k-points, light settings) to 16 s (648 k-points) on 4 vCPUs (AMD EPYC), summing to 57 s.", "r²SCAN relaxation, 2 runs (9 atoms, 5 steps): 8 s (320 k-points) and 11 s (648 k-points) on 16 vCPUs (AMD EPYC).", "r²SCAN single point with band energies (9 atoms, 320 k-points, bands at 150 k-points): 9 s on 16 vCPUs (AMD EPYC).", "Together these used 12 vCPU-minutes."]}}